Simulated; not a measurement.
{"formula": "BiRhO3", "space_group": "Pnma", "property": "phonon spectrum", "method": {"name": "harmonic phonons by finite displacements in r²SCAN", "program": "The DFT code for the forces and phonopy 4.13 for the interpolation, with our own scripts for the force constants and sums", "known_error": "In our tests of r²SCAN on insulators without moments, the highest optical frequency at Γ, without any longitudinal shift, was typically 1.3% from the measured one (91 crystals) and the entropy at 298 K 1.2% (62), with nine in ten within about 6 and 4%, but one soft polar mode was 30% too low."}, "notes": ["The force constants are from frozen waves at 8 distinct wavevectors, on a superlattice that is at least 10 Å across.", "The LO–TO splitting is from Born charges and ε∞ found by perturbation theory with r²SCAN.", "The sums over the modes are given whether or not the crystal survives to each temperature, and leave out anharmonicity and thermal expansion.", "An instability between the calculated wavevectors could be missed, as could a weak one to a uniform strain.", "The Debye temperature is that of a Debye spectrum with the same mean frequency, and can lie far from the usual one, which rests on the sound waves.", "The dispersion's lines are in the reciprocal axes of the conventional cell, and run from Γ up to the wave that doubles the primitive cell. A point with * is interpolated, which is least sure for the lowest branches, and can make a real mode imaginary. At ζ = 0 the longitudinal modes have their shift for that direction.", "Wavevectors q are in the reciprocal axes of the conventional cell.", "The vibrations are calculated without spin–orbit coupling, which can shift them with such heavy atoms.", "The remaining notes are on the crystal's structure and ground state.", "A real form can lie above another if it is made at high pressure or temperature. DFT can also misrank two forms, as r²SCAN puts rutile above anatase, and hcp Co above bcc."], "caution": "The crystal's structure or ground state is in some doubt; see the notes after the results.", "values": {"has_imaginary_modes": false, "highest_frequency_cm-1": 583, "optical_frequencies_at_gamma_cm-1": [27, 58, 61, 76, 79, 86, 97, 110, 123, 127, 128, 130, 134, 154, 174, 190, 195, 197, 212, 214, 216, 227, 232, 243, 243, 252, 259, 267, 283, 288, 321, 342, 344, 346, 389, 413, 436, 442, 447, 448, 449, 452, 462, 490, 501, 507, 509, 524, 524, 530, 532, 536, 536, 536, 538, 579, 583], "frequencies_at_zone_boundary_cm-1": {"q = (1/2, 0, 0)": [34, 34, 66, 66, 82, 82, 85, 85, 93, 93, 112, 112, 115, 115, 165, 165, 165, 165, 185, 185, 189, 189, 198, 198, 220, 220, 227, 227, 256, 256, 274, 274, 285, 285, 362, 362, 405, 405, 434, 434, 453, 453, 458, 458, 467, 467, 490, 490, 501, 501, 515, 515, 516, 516, 538, 538, 553, 553, 580, 580], "q = (1/2, 0, 1/2)": [47, 47, 69, 69, 75, 75, 76, 76, 99, 99, 129, 129, 140, 140, 141, 141, 143, 143, 165, 165, 184, 184, 194, 194, 218, 218, 235, 235, 272, 272, 274, 274, 292, 292, 363, 363, 383, 383, 419, 419, 442, 442, 448, 448, 468, 468, 497, 497, 505, 505, 528, 528, 537, 537, 541, 541, 542, 542, 580, 580], "q = (0, 1/2, 0)": [52, 52, 54, 54, 62, 62, 91, 91, 104, 104, 111, 111, 134, 134, 135, 135, 182, 182, 194, 194, 222, 222, 225, 225, 231, 231, 239, 239, 243, 243, 254, 254, 318, 318, 336, 336, 383, 383, 427, 427, 449, 449, 450, 450, 472, 472, 473, 473, 506, 506, 524, 524, 526, 526, 531, 531, 564, 564, 576, 576], "q = (0, 0, 1/2)": [52, 52, 71, 71, 80, 80, 84, 84, 92, 92, 108, 108, 114, 114, 160, 160, 181, 181, 188, 188, 190, 190, 210, 210, 217, 217, 231, 231, 251, 251, 261, 261, 300, 300, 348, 348, 409, 409, 410, 410, 439, 439, 468, 468, 471, 471, 494, 494, 501, 501, 522, 522, 525, 525, 538, 538, 551, 551, 581, 581], "q = (0, 1/2, 1/2)": [58, 58, 66, 66, 86, 86, 89, 89, 97, 97, 99, 99, 141, 141, 157, 157, 169, 169, 186, 186, 189, 189, 205, 205, 220, 220, 227, 227, 249, 249, 256, 256, 321, 321, 334, 334, 411, 411, 413, 413, 440, 440, 460, 460, 480, 480, 491, 491, 498, 498, 519, 519, 527, 527, 530, 530, 564, 564, 569, 569], "q = (1/2, 1/2, 0)": [62, 62, 62, 62, 79, 79, 79, 79, 107, 107, 107, 107, 144, 144, 144, 144, 183, 183, 183, 183, 200, 200, 200, 200, 227, 227, 227, 227, 254, 254, 254, 254, 323, 323, 323, 323, 420, 420, 420, 420, 455, 455, 455, 455, 476, 476, 476, 476, 497, 497, 497, 497, 536, 536, 536, 536, 568, 568, 568, 568], "q = (1/2, 1/2, 1/2)": [62, 62, 62, 62, 73, 73, 73, 73, 114, 114, 114, 114, 130, 130, 130, 130, 163, 163, 163, 163, 197, 197, 197, 197, 226, 226, 226, 226, 276, 276, 276, 276, 316, 316, 316, 316, 411, 411, 411, 411, 439, 439, 439, 439, 483, 483, 483, 483, 511, 511, 511, 511, 536, 536, 536, 536, 567, 567, 567, 567]}, "dispersion_cm-1": {"(ζ, 0, 0)": {"ζ = 0": [0, 0, 0, 27, 58, 61, 76, 79, 86, 97, 110, 123, 128, 130, 134, 154, 157, 174, 190, 195, 197, 212, 214, 216, 227, 232, 243, 244, 252, 259, 267, 283, 304, 321, 342, 346, 352, 389, 413, 436, 442, 447, 449, 452, 462, 476, 490, 501, 507, 509, 524, 524, 530, 532, 536, 536, 538, 574, 579, 583], "ζ = 1/4*": [22, 39, 48, 54, 67, 72, 75, 82, 84, 98, 105, 118, 119, 141, 145, 158, 159, 171, 182, 185, 191, 202, 210, 218, 220, 232, 233, 236, 243, 263, 266, 272, 287, 309, 352, 353, 389, 403, 426, 429, 437, 448, 458, 460, 467, 477, 479, 493, 501, 509, 520, 520, 524, 526, 537, 538, 542, 567, 579, 581], "ζ = 1/2": [34, 34, 66, 66, 82, 82, 85, 85, 93, 93, 112, 112, 115, 115, 165, 165, 165, 165, 185, 185, 189, 189, 198, 198, 220, 220, 227, 227, 256, 256, 274, 274, 285, 285, 362, 362, 405, 405, 434, 434, 453, 453, 458, 458, 467, 467, 490, 490, 501, 501, 515, 515, 516, 516, 538, 538, 553, 553, 580, 580]}, "(0, ζ, 0)": {"ζ = 0": [0, 0, 0, 58, 61, 76, 79, 86, 97, 110, 123, 127, 128, 130, 134, 147, 167, 174, 195, 197, 212, 214, 215, 216, 227, 232, 243, 243, 259, 267, 276, 283, 288, 321, 342, 344, 346, 389, 413, 436, 442, 447, 448, 449, 452, 462, 490, 501, 507, 509, 524, 524, 530, 532, 536, 536, 538, 578, 579, 583], "ζ = 1/4*": [24, 29, 58, 60, 61, 73, 73, 87, 103, 104, 116, 119, 130, 135, 136, 143, 167, 184, 193, 204, 207, 216, 217, 226, 226, 232, 238, 241, 253, 257, 258, 279, 295, 326, 337, 341, 365, 389, 417, 434, 445, 449, 449, 451, 454, 463, 491, 494, 497, 512, 520, 524, 530, 530, 531, 534, 547, 576, 576, 580], "ζ = 1/2": [52, 52, 54, 54, 62, 62, 91, 91, 104, 104, 111, 111, 134, 134, 135, 135, 182, 182, 194, 194, 222, 222, 225, 225, 231, 231, 239, 239, 243, 243, 254, 254, 318, 318, 336, 336, 383, 383, 427, 427, 449, 449, 450, 450, 472, 472, 473, 473, 506, 506, 524, 524, 526, 526, 531, 531, 564, 564, 576, 576]}, "(0, 0, ζ)": {"ζ = 0": [0, 0, 0, 27, 58, 61, 76, 79, 86, 97, 110, 123, 127, 128, 134, 154, 169, 174, 190, 195, 205, 212, 214, 216, 227, 238, 243, 243, 252, 259, 267, 283, 288, 321, 344, 346, 349, 389, 413, 436, 442, 447, 448, 449, 462, 465, 490, 507, 507, 509, 524, 524, 530, 532, 536, 536, 538, 576, 579, 583], "ζ = 1/4*": [35, 43, 46, 57, 68, 75, 75, 79, 91, 96, 104, 109, 112, 146, 150, 155, 164, 169, 188, 192, 192, 204, 209, 215, 228, 233, 242, 243, 250, 251, 262, 267, 289, 314, 337, 350, 383, 389, 424, 434, 442, 445, 454, 455, 469, 473, 475, 497, 501, 515, 525, 526, 527, 528, 534, 538, 538, 570, 579, 582], "ζ = 1/2": [52, 52, 71, 71, 80, 80, 84, 84, 92, 92, 108, 108, 114, 114, 160, 160, 181, 181, 188, 188, 190, 190, 210, 210, 217, 217, 231, 231, 251, 251, 261, 261, 300, 300, 348, 348, 409, 409, 410, 410, 439, 439, 468, 468, 471, 471, 494, 494, 501, 501, 522, 522, 525, 525, 538, 538, 551, 551, 581, 581]}}, "density_of_states": {"bin_width_cm-1": 40, "percent_of_modes": [1, 10, 10, 6, 9, 10, 7, 3, 4, 2, 5, 10, 9, 10, 5]}, "mean_frequency_cm-1": 301, "mean_frequency_by_element_cm-1": {"Bi": 99, "Rh": 232, "O": 391}, "debye_temperature_of_the_mean_frequency_K": 578, "widest_gap_cm-1": 0, "zero_point_energy_meV_per_atom": 56.0, "vibrational_free_energy_meV_per_atom": {"50 K": 56, "100 K": 53, "200 K": 41, "298 K": 21, "600 K": -80, "1000 K": -270}, "vibrational_entropy_J_per_K_mol_atoms": {"50 K": 2.4, "100 K": 7.1, "200 K": 16.2, "298 K": 23.7, "600 K": 39.2, "1000 K": 51.5}, "isochoric_heat_capacity_J_per_K_mol_atoms": {"50 K": 4.4, "100 K": 9.7, "200 K": 16.8, "298 K": 20.3, "600 K": 23.6, "1000 K": 24.4}, "isochoric_specific_heat_at_298_K_J_per_g_K": 0.282, "mean_on_site_force_constant_N_per_m": {"Bi": 164, "Rh": 406, "O": 164}, "rms_displacement_along_one_axis_at_298_K_Å": {"Bi": 0.079, "Rh": 0.056, "O": 0.092}, "rms_displacement_along_one_axis_at_0_K_Å": {"Bi": 0.032, "Rh": 0.03, "O": 0.059}, "rms_displacement_by_axis_at_298_K_Å": {"Bi": {"a": 0.071, "b": 0.093, "c": 0.072}, "Rh": {"a": 0.056, "b": 0.054, "c": 0.059}, "O": {"a": 0.086, "b": 0.104, "c": 0.083}}}, "structure": {"cell": {"a": 5.853, "b": 7.756, "c": 5.361}, "sites": [["Bi", "4c", 0.0632, 0.25, 0.4846], ["Rh", "4a", 0, 0, 0], ["O", "4c", 0.4589, 0.25, 0.618], ["O", "8d", 0.1865, 0.5428, 0.6723]], "relaxed_in": "r²SCAN", "starting_structure": "a calculated one from the Materials Project"}, "ground_state": {"method": "r²SCAN", "program": "dft", "energy_above_hull_meV_per_atom": 26, "magnetic_order": "none"}, "notes_on_the_results": {"notes": ["The optical frequencies at Γ are without the shift of the longitudinal modes, which takes none above the highest.", "The zone's boundary is listed only where a wave doubles the cell. The softest mode there has 86% of its kinetic energy on Bi and 13% on O, and moves the atoms mostly along b.", "The spectrum has no gap wider than 6 cm⁻¹.", "The remaining notes are on the crystal's structure and ground state.", "Another structure of this formula, one built by analogy with a form of CaRhO₃, in space group Cmcm, lies 25 meV per atom below the crystal.", "In our tests on compounds of Rh, Ir, Pd, Pt or Au with oxygen or a halogen, so narrow a gap in r²SCAN was typically 45 to 65% narrower than HSE06's, which may itself be too wide."]}, "run_times": {"this_property": ["r²SCAN single point, 81 runs: from 19 s (20 atoms, 256 k-points) to 4.3 min (40 atoms, 128 k-points) on 16 vCPUs (AMD EPYC), summing to 2.6 h.", "r²SCAN DFPT permittivity and Born charges with their ground state (20 atoms, 96 k-points, further k-points of its own for the field's response): 41 s on 16 vCPUs (AMD EPYC).", "phonopy, phonon spectrum and thermal properties from given force constants (20 atoms): 4 s on 4 vCPUs (AMD EPYC).", "phonopy, phonon density of states from given force constants (20 atoms): 2 s on 4 vCPUs (AMD EPYC).", "phonopy, phonon dispersion from given force constants (20 atoms): 1 s on 4 vCPUs (AMD EPYC).", "Together these used 42 vCPU-hours."]}}